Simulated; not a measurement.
{"formula": "Gd3Y5O12", "space_group": "P1", "property": "pair of antisites", "of": {"defect": "Gd and Y on each other's sites", "charge": 0}, "method": {"name": "r²SCAN supercell, relaxed in a fixed cell", "program": "dft", "known_error": "It wasn't checked against measurement; in our tests larger cells changed it by up to 0.52 eV, and may change it by more where the two atoms aren't neighbours or leave their sites."}, "notes": ["Two nearby atoms of unlike elements, from among Gd and Y, were exchanged in a ferrimagnetic supercell of 80 atoms that repeats every 10.7 Å, and all atoms were relaxed in the fixed cell.", "Only the neutral defect was calculated, though in a crystal with a gap a charged one may cost less.", "An element's sites are numbered in the order in which the structure lists them.", "The remaining notes are on the crystal's structure and ground state.", "The gap in r²SCAN is typically 20 to 30% too narrow, by our tests.", "r²SCAN can choose the wrong magnetic order, or give one to a crystal that really has none."], "caution": "The crystal's structure or ground state is in some doubt; see the notes after the results.", "values": {"energy_to_exchange_two_nearby_atoms_eV": 0.0}, "structure": {"cell": {"a": 9.242, "b": 9.25, "c": 9.251, "alpha": 109.49, "beta": 109.4, "gamma": 109.46}, "sites": [["Gd", "1a", 0, 0, 0], ["Gd", "1a", 0.0315, 0.7498, 0.2182], ["Gd", "1a", 0.2193, 0.968, 0.6878], ["Gd", "1a", 0.2836, 0.4677, 0.2509], ["Gd", "1a", 0.5017, 0.9365, 0.4358], ["Gd", "1a", 0.7816, 0.4668, 0.7489], ["Y", "1a", 0.0005, 0.4988, 0.5008], ["Y", "1a", 0.2492, 0.219, 0.4696], ["Y", "1a", 0.2513, 0.7161, 0.967], ["Y", "1a", 0.4679, 0.6848, 0.7191], ["Y", "1a", 0.4998, 0.4355, 0.936], ["Y", "1a", 0.5346, 0.2509, 0.2185], ["Y", "1a", 0.7171, 0.9681, 0.1848], ["Y", "1a", 0.7506, 0.2182, 0.9693], ["Y", "1a", 0.7508, 0.7173, 0.4668], ["Y", "1a", 0.9677, 0.1849, 0.7171], ["O", "1a", 0.0135, 0.7483, 0.9559], ["O", "1a", 0.0193, 0.2598, 0.9973], ["O", "1a", 0.0234, 0.4458, 0.7276], ["O", "1a", 0.2085, 0.4463, 0.4598], ["O", "1a", 0.2198, 0.2313, 0.7098], ["O", "1a", 0.2404, 0.6764, 0.1947], ["O", "1a", 0.2615, 0.7568, 0.7401], ["O", "1a", 0.2848, 0.2071, 0.2322], ["O", "1a", 0.2928, 0.993, 0.4801], ["O", "1a", 0.479, 0.9878, 0.2031], ["O", "1a", 0.4826, 0.178, 0.9399], ["O", "1a", 0.4907, 0.6862, 0.9797], ["O", "1a", 0.5144, 0.4899, 0.198], ["O", "1a", 0.5178, 0.4565, 0.6966], ["O", "1a", 0.5252, 0.7288, 0.5132], ["O", "1a", 0.7109, 0.1861, 0.7007], ["O", "1a", 0.7158, 0.9476, 0.9265], ["O", "1a", 0.7397, 0.4783, 0.4969], ["O", "1a", 0.7634, 0.9573, 0.4358], ["O", "1a", 0.7785, 0.4862, 0.0097], ["O", "1a", 0.7939, 0.2497, 0.2393], ["O", "1a", 0.9784, 0.704, 0.4271], ["O", "1a", 0.9795, 0.9812, 0.2416], ["O", "1a", 0.9859, 0.9454, 0.7349]], "relaxed_in": "r²SCAN", "starting_structure": "a calculated one from the Materials Project"}, "ground_state": {"method": "r²SCAN", "program": "dft", "energy_above_hull_meV_per_atom": 1, "magnetic_order": "ferrimagnetic", "kind_of_order_is_decided_in_this_method": false}, "notes_on_the_results": {"notes": ["The cheapest pair is Gd4–Y4 (3.56 Å), whose exchange takes 0.00 eV.", "The mean distance to the atoms that were nearest to each site goes from 2.32 to 2.29 Å with Y on Gd4's site (6 O) and from 2.29 to 2.32 Å with Gd on Y4's site (6 O).", "The exchanged atoms' moments: Gd −6.8 μB, against −6.8 on its own site. Each is counted in a sphere whose size follows the atom's shortest bond, so part of a change can come from that. The crystal's gap in r²SCAN is 4.24 eV, and the swap leaves no level deep in it, and no free electrons or holes.", "A learned potential (PET-OMat) gave DFT its first guesses, and found no other low minimum by pushing the atoms around this pair, leaving aside any in which it goes back. Also relaxed: Gd6–Y4 (4.04 Å), at the same energy; Gd4–Y6 (3.56 Å), at the same energy; Gd4–Y10 (4.06 Å), at the same energy; Gd6–Y6 (4.03 Å), at the same energy; Gd3–Y4 (4.04 Å), at the same energy; Gd6–Y10 (3.56 Å), at the same energy; Gd5–Y4 (4.06 Å), at the same energy; Gd3–Y6 (4.04 Å), at the same energy; Gd1–Y4 (4.04 Å), at the same energy; Gd3–Y10 (3.56 Å), at the same energy; Gd4–Y1 (4.04 Å), 0.01 eV higher; Gd4–Y5 (4.03 Å), 0.01 eV higher; and 55 more.", "The remaining notes are on the crystal's structure and ground state.", "The magnetic order is undecided, since the lowest states are too close to rank with confidence.", "The gap depends on the order: in r²SCAN and on the same k-points, another state, with opposed spins and no net moment, has a gap that is 0.06 eV wider."]}, "run_times": {"this_property": ["The learned potential PET-OMat, relaxations of a supercell with an antisite pair (80 atoms, 68 defect positions): 80 s on 16 vCPUs (Intel Xeon).", "r²SCAN relaxation in a fixed cell, 65 runs (80 atoms, 4 k-points, spin-polarised): from 22 s to 2.1 min (both of those: 4 steps) on 16 vCPUs, summing to 52 min.", "r²SCAN single point, 120 runs (80 atoms, spin-polarised): from 16 s (4 k-points) to 5.4 min (16 k-points) on 16 vCPUs, summing to 2.5 h.", "r²SCAN single point, 2 runs (40 atoms, spin-polarised): 66 s (2×2×2 k-mesh) and 2.8 min (32 k-points) on 4 vCPUs (Intel Xeon 6975P-C).", "Together these used 55 vCPU-hours.", "Its runs, timed or not, include those on the perfect crystal."]}}